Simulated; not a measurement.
{"formula": "LaSc2Ru", "space_group": "P4/mmm", "property": "optical response and colour of a metal", "method": {"name": "r²SCAN", "program": "dft", "known_error": "In our tests on 21 metals, its reflectance near 633 nm missed the measured one by 4 percentage points in the median, but by 19 to 28 in copper, TiN and AuAl₂, and in an earlier test by 38 in VN."}, "notes": ["The spectrum is that of independent particles, without local fields or spin–orbit coupling. The free electrons' damping isn't calculated, but taken as 0.1 eV. The transitions between bands are smeared by 0.1 eV, and their lifetimes, which would smooth peaks and dips, are left out.", "A reflectance is a flat surface's at normal incidence, and the colour is that of its mirror reflection in daylight. They and ε are means over polarisations. The film is free-standing and has that mean ε, and the sunlight is AM1.5G. The sphere is far smaller than the wavelength, and a value for a range is a mean over photon energy. The dip is the lowest clear local minimum from 390 to 750 nm, and its place is only rough.", "r²SCAN misplaces the f levels of La, so the transitions from or to them are unreliable.", "The lowest plasmon is taken as the first energy at which ε₁ rises through zero with an ε₂ under 2, or under 5 if that zero is sharp. The strongest peak of energy loss can lie far higher. Over 8 eV ε₁ often grazes zero, so the plasmon can be many eV wide, and another zero could have counted. Its energy hasn't been tested against measurement."], "values": {"unscreened_plasma_energy_of_free_electrons_eV": 3.93, "least_unscreened_plasma_energy_over_polarisations_eV": 2.93, "polarisation_of_plasmon_and_onset": "across c", "lowest_plasmon_eV": 11.56, "interband_onset_eV": null, "reflectance_percent": {"450 nm": 47, "550 nm": 57, "633 nm": 61, "650 nm": 61}, "permittivity_at_633_nm": {"ε1": -6.7, "ε2": 21}, "dip_in_reflectance": {"wavelength_nm": 430, "reflectance_percent": 43}, "interband_ε2": {"0.5 eV": 50, "0.75 eV": 45, "1 eV": 32, "1.25 eV": 29, "1.5 eV": 32, "2 eV": 20, "3 eV": 12, "5 eV": 6.8}, "plasmonic_quality_−ε1/ε2_at_633_nm": 0.32, "colour_CIELAB": {"L*": 80, "a*": -1, "b*": 8, "C*": 8}, "sunlight_absorbed_by_an_opaque_piece_percent": 41, "daylight_through_a_10_nm_film_percent": 25, "width_of_hyperbolic_range_eV": 0.0, "absorption_of_a_small_sphere_in_water_um2_per_um3": {"400 to 700 nm": 18, "700 to 1350 nm": 4.6}, "mean_interband_ε2_from_800_to_2500_nm": 37}, "structure": {"cell": {"a": 3.273, "c": 8.835}, "sites": [["La", "1a", 0, 0, 0], ["Sc", "2h", 0.5, 0.5, 0.33], ["Ru", "1b", 0, 0, 0.5]], "relaxed_in": "r²SCAN", "starting_structure": "a calculated one from the Alexandria database"}, "ground_state": {"method": "r²SCAN", "program": "dft", "energy_above_hull_meV_per_atom": 41, "magnetic_order": "none"}, "notes_on_the_results": {"notes": ["The free electrons' plasma energy is 3.93 eV (4.3 across c and 2.9 along c). The plasmon is given for light polarised across c, where the crystal conducts best. That polarisation's ε₁ first rises through zero at 0.75 eV, but with an ε₂ of 38 that is too damped to count as a plasmon. The lowest zero that is sharp, or has little loss, is the plasmon at 11.56 eV.", "Up to 8 eV, the mean ε₂ of the transitions between bands has local peaks of 51 at 0.6 eV and 14 at 4.2 eV. For light polarised across c, the ε₂ of the transitions between bands is already over 1 at 0.3 eV, the lowest energy that is looked at, so no onset is given. A clear window, in which it stays under 1 just above the plasmon, is looked for only where the plasmon lies under 5 eV.", "At 633 nm, depending on the polarisation, it reflects 64% across c and 55% along c, a contrast of 9 points.", "Between 0.5 and 5 eV, a small sphere of it in water absorbs with its most prominent peak at 2.76 eV, where its cross-section for each volume is 29 μm² per μm³ and ε is −2.3 + 7.0i for the polarisation that absorbs most. By 5 eV that cross-section has risen further, to 71. The sphere's plasmon needs ε₁ near −3.5 and a small ε₂.", "From 2.86 eV to 3.86 eV, ε₁ is negative for one polarisation and positive for another, and that is the widest of several such stretches. But to count as hyperbolic it has to be larger in size than ε₂ in both, and no such range is 0.05 eV wide. Within that stretch it comes nearest at 3.41 eV, where ε is −1.8 + 13i across c and 1.7 + 11i along c."]}, "run_times": {"this_property": ["r²SCAN single point with independent-particle optics (4 atoms, 600 k-points, 300-point k-mesh for the optics, 81 bands, k·p interpolation between the k-points): 51 s on 4 vCPUs (AMD EPYC)."]}}